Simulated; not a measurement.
{"material": "amorphous Ta₀.₉Sc₀.₁O₂.₄ on monolayer WS₂", "family": "amorphous insulators on monolayer channels", "design": {"channel": "WS2", "host": "Ta", "guest": "Sc", "share": 0.1, "nitrogen": 0}, "what": "one cell of amorphous Ta₀.₉Sc₀.₁O₂.₄", "formula": "Sc3Ta27O72", "method": "Quenched from the melt with the learned potential PET-MAD, which also gave the vibrations, and relaxed with its cell in r²SCAN (our DFT code). The gap with vibrations is from one snapshot, so its difference from the gap at rest is noisy. A gap is at Γ. It passes over one filled level for every 20 anions, and up to as many empty ones that are spread over fewer than ten atoms. The optical permittivity is from r²SCAN in VASP.", "check_against_measurements": {"summary": "This method failed its check, against 20 barriers for holes by photoemission on MoS₂ and WS₂ of one or more layers. A change of insulator was 1.31 eV off (root mean square), where 0.5 was allowed and predicting no change gives 1.28. The values were 1.0 eV off, and the worst, one each of TiO₂ and ZnO, 2.5 eV. Three changes of channel on silica were 0.95 eV off, against 0.57. Six conduction edges by internal photoemission were from 0.4 eV too low to 1.4 eV too high. These figures are from before hydrogen was tethered to the anions in the melt. The channel's gap, which the barrier for electrons subtracts, is unchecked, as are the density, the permittivity and the bonds.", "properties": {}}, "caveats": ["By our own rule, a cell is partly crystallised if its cations' strongest Bragg peak is over half a perfect crystal's. Glassy ones have 0.15 to 0.4 of it, and some lie between.", "The hybrid's gaps of these glasses can miss those of real films by about 2 eV either way. Silica's is 9.9 eV against a measured 8.9 (Afanas'ev and Stesmans, 2000)."], "quench_ps": 13.8, "partly_crystallised": false, "density_g_cm3": 6.565, "optical_permittivity_zz": 3.824, "gap_ev": {"r2scan": 3.771, "hse06": 4.832, "dielectric_dependent_pbe0": 5.705, "dielectric_dependent_pbe0_with_vibrations": 5.348}, "cations": {"Sc": {"anions_around": 5.333, "median_bond_angstrom": 2.059}, "Ta": {"anions_around": 5.593, "median_bond_angstrom": 1.962}}, "largest_force_left_ev_angstrom": 0.028, "structure_from_learned_potential": {"lattice_angstrom": [[11.609, 0.0, 0.0], [0.0, 11.609, 0.0], [0.0, 0.0, 11.609]], "sites_fractional": [["O", 0.84, 0.6958, 0.6488], ["O", 0.3399, 0.6415, 0.9867], ["O", 0.258, 0.2449, 0.0773], ["O", 0.0938, 0.7744, 0.1694], ["Ta", 0.3238, 0.4693, 0.6075], ["Ta", 0.5489, 0.5593, 0.4536], ["O", 0.3484, 0.8388, 0.1601], ["Ta", 0.0485, 0.7872, 0.3444], ["O", 0.3852, 0.0816, 0.1733], ["O", 0.6243, 0.0245, 0.226], ["Ta", 0.5937, 0.8333, 0.466], ["O", 0.2456, 0.9565, 0.8029], ["O", 0.1889, 0.7985, 0.9652], ["O", 0.2139, 0.419, 0.7171], ["O", 0.3283, 0.0899, 0.6262], ["Ta", 0.3271, 0.2402, 0.2264], ["Ta", 0.3383, 0.8488, 0.4597], ["Ta", 0.7741, 0.9537, 0.2453], ["O", 0.7957, 0.6394, 0.0541], ["Ta", 0.831, 0.6145, 0.5143], ["O", 0.6295, 0.4546, 0.0303], ["O", 0.2832, 0.8471, 0.6105], ["O", 0.6648, 0.1585, 0.4604], ["Sc", 0.917, 0.6989, 0.7951], ["O", 0.4613, 0.7197, 0.4779], ["O", 0.3016, 0.0, 0.4247], ["O", 0.4778, 0.8868, 0.3447], ["O", 0.9975, 0.3149, 0.6862], ["O", 0.8463, 0.5757, 0.3437], ["O", 0.3102, 0.393, 0.2727], ["O", 0.1257, 0.1502, 0.5251], ["O", 0.3424, 0.6031, 0.7275], ["O", 0.047, 0.8032, 0.7544], ["Ta", 0.424, 0.6645, 0.8499], ["O", 0.3199, 0.3125, 0.5423], ["O", 0.8526, 0.0684, 0.1546], ["O", 0.5312, 0.9196, 0.0427], ["O", 0.9244, 0.1022, 0.5638], ["O", 0.4309, 0.1879, 0.3753], ["O", 0.212, 0.779, 0.3903], ["O", 0.9405, 0.7522, 0.4537], ["Ta", 0.248, 0.7329, 0.0993], ["Ta", 0.3768, 0.9472, 0.7078], ["Sc", 0.0595, 0.1576, 0.701], ["O", 0.1773, 0.5126, 0.5262], ["O", 0.7079, 0.2567, 0.2294], ["O", 0.7493, 0.7525, 0.8672], ["Ta", 0.0079, 0.0957, 0.4134], ["O", 0.7111, 0.9165, 0.5557], ["Ta", 0.5837, 0.2484, 0.3462], ["Ta", 0.4714, 0.9538, 0.1878], ["O", 0.6648, 0.6897, 0.4958], ["O", 0.4899, 0.4738, 0.6159], ["O", 0.7637, 0.5226, 0.8233], ["O", 0.5672, 0.7148, 0.9695], ["O", 0.2153, 0.1841, 0.3258], ["O", 0.0671, 0.9577, 0.3655], ["O", 0.9892, 0.5921, 0.1289], ["Ta", 0.6291, 0.3018, 0.0783], ["Ta", 0.226, 0.5187, 0.3459], ["O", 0.2598, 0.6087, 0.2151], ["O", 0.0089, 0.2373, 0.0451], ["O", 0.9062, 0.8309, 0.2413], ["Sc", 0.6381, 0.4526, 0.7075], ["O", 0.7655, 0.8606, 0.0892], ["O", 0.5478, 0.5568, 0.8282], ["O", 0.7059, 0.5006, 0.5493], ["O", 0.0127, 0.5556, 0.7743], ["Ta", 0.9204, 0.7416, 0.0986], ["O", 0.8862, 0.3847, 0.1975], ["O", 0.6894, 0.0026, 0.8898], ["O", 0.6152, 0.2926, 0.7628], ["O", 0.1654, 0.2059, 0.8331], ["O", 0.7271, 0.1114, 0.6966], ["O", 0.9651, 0.8022, 0.9603], ["O", 0.8434, 0.0246, 0.3833], ["Ta", 0.0604, 0.4588, 0.6606], ["O", 0.0785, 0.6205, 0.341], ["O", 0.6935, 0.8444, 0.3367], ["Ta", 0.9666, 0.5069, 0.265], ["O", 0.0966, 0.4162, 0.3153], ["Ta", 0.2932, 0.1604, 0.4868], ["O", 0.4863, 0.0629, 0.776], ["O", 0.7774, 0.2596, 0.0237], ["O", 0.5702, 0.3828, 0.4151], ["O", 0.4842, 0.9198, 0.5673], ["O", 0.4455, 0.8179, 0.7969], ["Ta", 0.8839, 0.2289, 0.1477], ["Ta", 0.6656, 0.8606, 0.9605], ["Ta", 0.1446, 0.1726, 0.9843], ["Ta", 0.7632, 0.0656, 0.5501], ["O", 0.368, 0.53, 0.4441], ["Ta", 0.6844, 0.591, 0.9419], ["O", 0.9705, 0.1978, 0.2995], ["O", 0.5718, 0.5765, 0.3069], ["O", 0.5013, 0.2839, 0.1913], ["O", 0.0137, 0.0325, 0.8062], ["O", 0.1324, 0.0191, 0.0074], ["Ta", 0.6134, 0.142, 0.8205], ["O", 0.5642, 0.2011, 0.9722], ["Ta", 0.0997, 0.904, 0.8632], ["O", 0.9475, 0.5071, 0.5449]]}, "structure_after_r2scan": {"lattice_angstrom": [[11.622, -0.068, 0.111], [-0.068, 11.693, 0.036], [0.111, 0.036, 11.49]], "sites_fractional": [["O", 0.8401, 0.6979, 0.6494], ["O", 0.3378, 0.6398, 0.9866], ["O", 0.2613, 0.2398, 0.0759], ["O", 0.0941, 0.7714, 0.1713], ["Ta", 0.3223, 0.4666, 0.6083], ["Ta", 0.5484, 0.5615, 0.4545], ["O", 0.3467, 0.8392, 0.1611], ["Ta", 0.0503, 0.787, 0.3442], ["O", 0.3889, 0.0806, 0.177], ["O", 0.6265, 0.0205, 0.2249], ["Ta", 0.594, 0.8329, 0.4676], ["O", 0.2471, 0.959, 0.8069], ["O", 0.1912, 0.8015, 0.966], ["O", 0.2076, 0.4219, 0.7202], ["O", 0.3314, 0.0896, 0.629], ["Ta", 0.328, 0.2383, 0.2255], ["Ta", 0.338, 0.8483, 0.4623], ["Ta", 0.7766, 0.9539, 0.2414], ["O", 0.7924, 0.639, 0.0557], ["Ta", 0.8307, 0.6167, 0.5147], ["O", 0.627, 0.4545, 0.029], ["O", 0.2831, 0.8482, 0.6152], ["O", 0.664, 0.1594, 0.4582], ["Sc", 0.919, 0.6996, 0.7947], ["O", 0.4604, 0.7201, 0.4832], ["O", 0.3036, 0.9989, 0.4281], ["O", 0.4787, 0.8836, 0.3449], ["O", 0.9925, 0.3162, 0.6847], ["O", 0.8453, 0.5822, 0.341], ["O", 0.3081, 0.3897, 0.2732], ["O", 0.1269, 0.1474, 0.5289], ["O", 0.3434, 0.6019, 0.7265], ["O", 0.0528, 0.8017, 0.7542], ["Ta", 0.4238, 0.6643, 0.8483], ["O", 0.316, 0.3111, 0.5461], ["O", 0.8502, 0.0732, 0.1497], ["O", 0.5325, 0.9184, 0.041], ["O", 0.9253, 0.1041, 0.5592], ["O", 0.4295, 0.1901, 0.3781], ["O", 0.2099, 0.7795, 0.3958], ["O", 0.9379, 0.7534, 0.4531], ["Ta", 0.2488, 0.733, 0.099], ["Ta", 0.3793, 0.9478, 0.7102], ["Sc", 0.0514, 0.1582, 0.7001], ["O", 0.1755, 0.5091, 0.5261], ["O", 0.7064, 0.2552, 0.2263], ["O", 0.752, 0.7516, 0.8668], ["Ta", 0.0138, 0.0959, 0.4095], ["O", 0.7094, 0.9189, 0.5564], ["Ta", 0.5826, 0.2508, 0.3471], ["Ta", 0.4727, 0.9528, 0.1878], ["O", 0.6636, 0.6909, 0.5005], ["O", 0.488, 0.4685, 0.6168], ["O", 0.761, 0.5236, 0.8212], ["O", 0.5667, 0.7155, 0.9669], ["O", 0.2144, 0.1785, 0.3268], ["O", 0.068, 0.9562, 0.3644], ["O", 0.989, 0.5899, 0.1263], ["Ta", 0.6309, 0.3017, 0.0758], ["Ta", 0.2248, 0.5158, 0.3459], ["O", 0.2607, 0.6084, 0.2156], ["O", 0.0111, 0.2423, 0.0435], ["O", 0.907, 0.8321, 0.2395], ["Sc", 0.6361, 0.4514, 0.7079], ["O", 0.7655, 0.8608, 0.0879], ["O", 0.5462, 0.557, 0.8276], ["O", 0.7041, 0.5025, 0.5486], ["O", 0.0091, 0.5553, 0.775], ["Ta", 0.918, 0.7379, 0.1004], ["O", 0.8858, 0.3836, 0.2073], ["O", 0.6937, 0.0011, 0.8864], ["O", 0.6153, 0.2916, 0.7646], ["O", 0.1616, 0.2053, 0.8295], ["O", 0.7317, 0.1158, 0.6932], ["O", 0.9663, 0.8009, 0.9619], ["O", 0.8459, 0.0251, 0.3797], ["Ta", 0.0567, 0.4594, 0.6604], ["O", 0.0784, 0.6197, 0.344], ["O", 0.6953, 0.8453, 0.3378], ["Ta", 0.9666, 0.5091, 0.267], ["O", 0.0952, 0.4164, 0.3146], ["Ta", 0.2933, 0.1586, 0.4903], ["O", 0.4906, 0.0613, 0.777], ["O", 0.7818, 0.2688, 0.0204], ["O", 0.5728, 0.386, 0.4128], ["O", 0.4839, 0.9213, 0.5675], ["O", 0.4459, 0.8177, 0.7962], ["Ta", 0.8839, 0.2328, 0.1468], ["Ta", 0.6675, 0.8602, 0.958], ["Ta", 0.1444, 0.1728, 0.983], ["Ta", 0.764, 0.0666, 0.5442], ["O", 0.3682, 0.5294, 0.4448], ["Ta", 0.6817, 0.5914, 0.9413], ["O", 0.9743, 0.1956, 0.2941], ["O", 0.5741, 0.5826, 0.3073], ["O", 0.5008, 0.2842, 0.1915], ["O", 0.0114, 0.0275, 0.8034], ["O", 0.1236, 0.0211, 0.0079], ["Ta", 0.6175, 0.1407, 0.8199], ["O", 0.5693, 0.1943, 0.9751], ["Ta", 0.0993, 0.9043, 0.8639], ["O", 0.9456, 0.5092, 0.5421]]}, "run_times": ["r²SCAN and HSE06 on the channel in our DFT code, 2 runs (3 to 12 atoms): 22 to 28 s each on 16 vCPUs (AMD EPYC, Intel Xeon).", "melt, quench and vibrations of the glass with PET-MAD, 6 runs (102 atoms): 1,667 to 2,326 s each on 4 vCPUs (AMD EPYC).", "r²SCAN relaxation of the glass in our DFT code, 6 runs (102 atoms): 134 to 610 s each on 16 vCPUs (AMD EPYC, Intel Xeon).", "levels of the glass in our DFT code, once with HSE06 and twice with dielectric-dependent PBE0, 6 runs (102 atoms): 219 to 523 s each on 16 vCPUs (AMD EPYC, Intel Xeon).", "melt and quench of the film with PET-MAD, 16 runs (121 atoms): 1,872 to 2,459 s each on 4 vCPUs (AMD EPYC).", "relaxation of the sheet on the film with PET-MAD and D3, 16 runs (157 atoms): 323 to 616 s each on 4 vCPUs (AMD EPYC).", "r²SCAN+rVV10 relaxation of the stack in our DFT code, 16 runs (157 atoms): 62 to 310 s each on 16 vCPUs (AMD EPYC, Intel Xeon)."]}